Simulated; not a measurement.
{"formula": "TlSmSe2", "space_group": "R-3m", "property": "infrared spectrum", "method": {"name": "r²SCAN+rVV10, from the harmonic vibrations at Γ and the Born charges, with the response to a field in r²SCAN", "program": "our DFT code", "known_error": "In our tests of r²SCAN on 200 measured infrared and Raman lines of 41 crystals, half of the frequencies were within 1.6% and nine in ten within 7%, soft ones worst, but no intensity was compared with a measurement; none of those tests used our PAW files with 4f in the core."}, "notes": ["By symmetry, the optical modes are A1g + Eg, seen in Raman spectra alone; and 2A2u + 2Eu, seen in infrared spectra alone.", "Only a few kinds of bond are examined in naming a mode's motion, so it may also stretch others.", "The lines are at their harmonic, transverse frequencies. Stability away from Γ wasn't calculated. Intensities are areas, averaged over directions and for a mole of the formula as it's written. A relative one has the largest as 100, and is null where symmetry forbids the line. Brackets give the direction of the field that is absorbed. Only the main shares of the kinetic energy are given.", "The values leave out spin–orbit coupling.", "The remaining notes are on the crystal's structure and ground state.", "Sm is calculated as trivalent, with its 4f electrons held in the core, so their moment and levels are left out. Its PAW file is pslibrary's, regenerated with an added f projector that was set by agreement with VASP.", "Sm's empty 4f level may really lie below the conduction band, and narrow the gap.", "The gap in r²SCAN+rVV10 is typically 20 to 30% too narrow, by our tests.", "The ground state's values with spin–orbit coupling are our DFT code's without it, plus the changes that VASP finds in r²SCAN, since our DFT code can't add it with our PAW files that hold 4f electrons in the core."], "structure": {"cell": {"a": 4.217, "c": 23.036}, "sites": [["Tl", "3a", 0, 0, 0], ["Sm", "3b", 0, 0, 0.5], ["Se", "6c", 0, 0, 0.2369]], "relaxed_in": "r²SCAN+rVV10", "starting_structure": "a calculated one from the Materials Project"}, "values": {"infrared_active_lines": 4, "strongest_line_cm-1": 124, "its_intensity_km_per_mol": 705, "total_intensity_km_per_mol": 1042, "highest_polar_longitudinal_frequency_cm-1": 197, "lines": [{"frequency_cm-1": 45, "symmetry": "Eu (⊥ c)", "relative_intensity": 3, "raman_active": false, "kinetic_energy": "Tl 60%, Sm 25%, Se 15%"}, {"frequency_cm-1": 66, "symmetry": "A2u (∥ c)", "relative_intensity": 20, "raman_active": false, "kinetic_energy": "Tl 57%, Se 35%"}, {"frequency_cm-1": 124, "symmetry": "Eu (⊥ c)", "relative_intensity": 100, "raman_active": false, "kinetic_energy": "Se 54%, Sm 46%", "motion": "stretches Sm–Se"}, {"frequency_cm-1": 131, "symmetry": "Eg", "relative_intensity": null, "raman_active": true, "kinetic_energy": "Se 100%"}, {"frequency_cm-1": 161, "symmetry": "A1g", "relative_intensity": null, "raman_active": true, "kinetic_energy": "Se 100%"}, {"frequency_cm-1": 163, "symmetry": "A2u (∥ c)", "relative_intensity": 25, "raman_active": false, "kinetic_energy": "Sm 63%, Se 34%", "motion": "stretches Sm–Se"}]}, "ground_state": {"method": "r²SCAN+rVV10", "program": "our DFT code", "energy_above_hull_meV_per_atom": 0, "magnetic_order_without_4f_moments": "none"}, "notes_on_the_results": {"notes": ["The Born charges, as means over directions and each element's atoms, are 2.18 for Tl, 3.84 for Sm and −3.01 for Se. A line's dipole needn't follow from the mean Born charges, since their principal values run from 1.70 to 3.13 for Tl and from 2.81 to 4.35 for Sm."]}, "run_times": {"this_property": ["Our DFT code, r²SCAN+rVV10 finite-difference Γ-point phonons with their ground state (4 atoms, 196 k-points): 74 s on 16 vCPUs (Intel Xeon).", "Our DFT code, r²SCAN DFPT permittivity and Born charges with their ground state (4 atoms, 196 k-points, 256-point k-mesh for the field's response in a reduced basis, 2,376-point k-mesh for the sum of the electric susceptibility): 4.3 min on 4 vCPUs (AMD EPYC).", "Together these used 37 vCPU-minutes."]}}